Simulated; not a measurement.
{"material": "amorphous Sb₂₁Se₇₉", "nominal_atomic_percent": {"Sb": 21.0, "Se": 79.0}, "how_its_cells_were_made": "A learned potential (a NEP) cooled 6 melts of about 100 atoms (starting temperature 1200 K) at 0.7 K/ps, under 0.3 GPa, and another, PET-MAD, annealed them. VASP, in r²SCAN+rVV10 without spin, then relaxed each glass's atoms and volume at 0 K. The melts were cooled under a load, which was chosen to bring six trial glasses near their measured densities. So fast a quench leaves more disorder than a real glass has, and the composition may really crystallise or unmix.", "cell": "Number 5 of 6. One cell's values scatter about the glass's.", "atoms_in_the_cell": {"Sb": 22, "Se": 81}, "structure": {"method": "A learned potential's quench, last relaxed in r²SCAN+rVV10 by our DFT code.", "cubic_cell_side_angstrom": 14.569, "positions_angstrom": {"Sb": [[12.21, 13.85, 7.93], [9.68, 4.53, 2.1], [3.13, 14.13, 10.73], [12.09, 5.28, 10.56], [10.5, 7.62, 13.24], [10.46, 12.19, 2.72], [2.86, 0.8, 7.01], [6.65, 9.17, 6.68], [2.77, 7.15, 14.53], [12.44, 0.14, 11.61], [9.52, 7.3, 4.42], [5.05, 13.67, 4.03], [12.45, 2.14, 4.54], [14.38, 0.09, 1.74], [7.02, 1.73, 1.0], [8.45, 4.44, 12.34], [9.08, 1.79, 4.09], [3.66, 3.39, 11.77], [4.4, 5.57, 2.84], [6.22, 5.52, 7.16], [12.89, 10.47, 10.28], [13.07, 11.04, 14.42]], "Se": [[13.06, 5.72, 7.74], [3.41, 10.66, 5.9], [8.64, 12.86, 13.66], [4.03, 14.2, 1.58], [7.73, 9.36, 0.09], [0.39, 3.38, 13.05], [7.74, 13.06, 6.3], [4.74, 1.3, 12.96], [7.91, 5.34, 3.88], [8.79, 1.87, 12.09], [6.47, 13.26, 0.26], [8.39, 7.28, 7.12], [13.7, 13.92, 4.43], [1.89, 5.15, 3.5], [12.32, 13.51, 0.67], [1.87, 2.77, 3.86], [1.18, 10.8, 5.3], [13.4, 5.47, 1.23], [8.31, 3.56, 6.59], [12.42, 8.02, 7.48], [7.6, 4.34, 0.42], [10.95, 7.62, 10.57], [3.92, 3.99, 7.09], [10.76, 1.34, 13.27], [5.44, 1.4, 6.76], [13.13, 2.36, 10.31], [4.89, 7.39, 5.91], [7.88, 9.18, 3.75], [10.92, 4.95, 13.19], [4.33, 5.07, 0.24], [6.55, 2.12, 3.54], [0.31, 2.61, 5.58], [4.68, 11.05, 3.93], [11.98, 4.79, 4.39], [10.39, 6.93, 1.69], [0.6, 7.3, 10.05], [9.65, 4.84, 9.57], [7.99, 12.13, 9.96], [14.13, 7.69, 1.33], [6.11, 5.83, 9.79], [5.84, 11.55, 9.05], [7.83, 7.61, 13.06], [12.54, 11.89, 4.35], [3.95, 1.93, 1.28], [13.75, 8.47, 13.7], [13.69, 1.48, 8.2], [2.55, 14.13, 4.74], [0.31, 12.04, 12.63], [10.54, 14.31, 9.78], [3.05, 13.17, 8.32], [9.41, 0.85, 1.67], [12.99, 8.36, 5.2], [11.16, 4.77, 6.62], [1.56, 5.2, 9.6], [8.91, 2.72, 8.68], [2.24, 10.71, 0.79], [2.92, 9.67, 11.84], [4.45, 8.12, 12.76], [2.33, 1.95, 10.08], [3.75, 8.0, 2.29], [0.71, 8.45, 4.93], [5.63, 0.19, 11.0], [9.48, 10.64, 4.73], [7.02, 12.12, 2.19], [11.04, 10.11, 1.27], [2.35, 8.86, 9.74], [7.73, 10.9, 12.83], [0.25, 11.01, 1.94], [14.07, 12.61, 9.33], [2.12, 12.63, 13.98], [5.76, 9.21, 9.19], [11.11, 10.8, 8.32], [9.62, 14.27, 5.59], [12.91, 2.23, 2.04], [0.16, 1.07, 13.5], [0.87, 4.39, 0.54], [11.41, 11.31, 12.25], [6.83, 14.51, 7.95], [9.05, 10.13, 9.15], [5.91, 3.54, 10.32], [2.1, 5.39, 7.26]]}}, "density": {"method": "The volume that VASP's r²SCAN+rVV10 gave after the learned potential's quench.", "known_error": "It was about 4% under the measured density in 32 chalcogenide glasses and films.", "g_per_cm3": 4.87}, "thermal_conductivity": {"method": "Calculated by the harmonic theory of Allen and Feldman, in r²SCAN+rVV10 without spin, by our plane-wave PAW DFT code. That relaxed the cell's atoms again at its volume, to 0.003 eV/Å, and found its force constants by perturbation theory, at 300 eV and Γ. They were interpolated to 4×4×4 wavevectors. The long-ranged forces of the Born charges are left out in this cell, where the filled and empty levels at that k-point, which may be a defect's, lie within 0.5 eV, and the levels there are smeared by 0.05 eV. A mode's diffusivity sums its couplings to the others by the heat flux, and we gave that sum's delta function a Gaussian's standard deviation of 0.32 meV, which is four spacings of the lower half of the modes. The modes have Bose–Einstein statistics, and the structure is frozen at every temperature. Anharmonicity, the long free paths of sound waves, any electrons' heat and a film's interfaces are left out.", "known_error": "It usually reads low, and it failed its check on changes. For about 35 chalcogenide glasses and films at room temperature, it gave a median of about 0.75 of the measured value, and 0.6 to 1.15 for eight in ten. Most bulk selenides read about 0.7, as did Ge₂Sb₂Te₅, the best-measured film, while one laboratory's films and two Te-rich glasses mostly read high. It followed the changes among bulk Ge–Ga–Se glasses, but among like tellurides it did worse than assuming none. Other temperatures are unchecked, and many such glasses soften or crystallise below 600 K.", "cautions": ["Some of these results are doubtful; see the notes after them."], "at_300_k_w_per_m_k": 0.147, "along_x_y_and_z_at_300_k_w_per_m_k": [0.128, 0.157, 0.157], "by_temperature_w_per_m_k": {"100 K": 0.137, "150 K": 0.143, "200 K": 0.146, "250 K": 0.147, "300 K": 0.147, "400 K": 0.148, "500 K": 0.148, "600 K": 0.149}, "notes_on_the_results": {"cautions": ["In this cell, some interpolated modes away from Γ are imaginary, and are left out."]}}, "run_times": ["r²SCAN+rVV10 relaxation, perturbation theory and Allen–Feldman sums in our DFT code (103 atoms): 1,195 s on 16 vCPUs (AMD EPYC)."]}